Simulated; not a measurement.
{"series": "The residual resistivity of LaSi2 (ThSi2 type) with defects, about 6 for each 100 of all the crystal's sites", "what_changes": "the defect", "about": "These values are gathered from the members' own records, and the series may have further members that aren't given here. A pair of members is compared in the methods that have both. The methods disagree on it if two put it in opposite orders, each by more than any stated margin, and it's otherwise too close to tell if one is within that margin. Signs are counted likewise. A percentage is null where the mean size is within the margin. Agreement between methods doesn't show that they're right.", "quantities": [{"quantity": "the residual resistivity, in µΩ·cm", "methods_and_checks": ["The Kubo–Greenwood formula on plane-wave DFT in VASP, with our own extrapolation from an added scattering rate η to none, in three random supercells of about 200 sites, with their atoms at rest after relaxations by a learned potential and then PBEsol. The cells' scatter leaves a value unsure by several per cent or more, in all the methods alike, so close members' order is unsure. We didn't calculate whether a crystal would hold so much disorder. We compared about 680 of our results with about 3 defects for each 100 sites, in PBEsol, with the dilute limit by another method and program, which they needn't match exactly. In hosts with ample carriers, about 530 defects with no spin gave a median of 0.99 times that limit, with four fifths between 0.78 and 1.22 times, and all between 0.3 and 2.5. Another 70 weak scatterers, whose limit is under 5 µΩ·cm, gave 0.8 to 2.3 times, and 34 that were run with spin 0.2 to 1.9. In semimetals and other hosts with few carriers, 46 gave 0.1 to 3.3 times. That leaves out the cases that we call unresolved and ten whose guests lay in another place, and no larger amount was compared. The functionals share these errors, so their spread is no bound on them. This method narrowly passed its lab check on crystals. r²SCAN (or PBEsol, for three with moments) was off by a factor of 1.32 on average, where our limit for passing is 1.35, against the measured residual resistivities of 21 crystals with 2 to 26% of vacancies or solutes. It gave 0.6 to 1.3 times the measured value, but 3.5 times for one nitride whose perfect crystal is unstable. It put in the right order all ten pairs that differ only in amount, and whose measured values differ by over 20%. None had interstitials or exchanged atoms, and none was of NiAl, TiN, Ru, Mo, Rh or Ir."], "members": [{"member": "La on sites of Si", "note": "It rests on only 2 of the three cells. In the relaxation up to 14% of a cell's atoms on sites moved by over 0.6 Å, so the lattice has partly rebuilt itself, and the name says only how it began. A cell changed its shape by 5%, which a film's surroundings might not allow.", "r²SCAN": 108.0, "PBEsol": 104.0, "LDA": 104.0}, {"member": "Si on sites of La", "note": "In the relaxation up to 19 of a cell's atoms on sites moved by over 0.6 Å, so many of its defects may have changed their form, and the name says only how they began. A relaxation stopped early, with forces of up to 0.16 eV/Å and pressures of up to 0.3 GPa.", "PBEsol": 63.3, "LDA": 63.4}, {"member": "vacancies on sites of La", "note": "It rests on only 2 of the three cells.", "r²SCAN": 58.6, "PBEsol": 55.0, "LDA": 55.8}, {"member": "vacancies on sites of Si", "note": "It rests on only 1 of the three cells.", "r²SCAN": 89.4, "PBEsol": 88.4, "LDA": 87.9}], "agreement": {"margin": 2.0, "all methods": {"on_each_member's_sign": {"agree": 4, "disagree": 0}, "on_each_pair's_order": {"agree": 6, "disagree": 0}}, "LDA against PBEsol": {"on_each_member's_sign": {"agree": 4, "disagree": 0}, "on_each_pair's_order": {"agree": 6, "disagree": 0}, "mean_difference": 0.1, "mean_absolute_difference_as_percent_of_the_mean_size": 0.5, "mean_absolute_difference_in_changes_between_members_as_percent_of_their_mean_size": 2.3}, "r²SCAN against PBEsol": {"on_each_member's_sign": {"agree": 3, "disagree": 0}, "on_each_pair's_order": {"agree": 3, "disagree": 0}, "mean_difference": 2.87, "mean_absolute_difference_as_percent_of_the_mean_size": 3.5, "mean_absolute_difference_in_changes_between_members_as_percent_of_their_mean_size": 6.1}}}]}